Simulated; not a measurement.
{"material": "YGa on ZnO(000-1)", "family": "contacts to zinc oxide and gallium oxide", "design": {"semiconductor": "ZnO", "face": "(000-1)", "contact": "YGa"}, "name": "YGa on ZnO(000-1)", "semiconductor": "ZnO", "semiconductor_face": "(000-1)", "contact": "YGa", "contact_structure": "relaxed from COD 2310244", "contact_space_group": "Cmcm", "spin": "none, so any magnetic order is left out", "terminating_element": null, "segregated_element": null, "method": "Periodic cells of alternating semiconductor and contact, each with two interfaces and its own orientation of the contact, which takes the strain. The learned potential PET-MAD chose each cell's endings and arrangement. Our DFT code then relaxed all but the semiconductor's middle in r²SCAN (PAW, 480 eV). A barrier joins r²SCAN's Fermi level to the bulk's HSE06 band edges through the electrostatic potential in that middle, with spin–orbit coupling in the valence edge. It is the named face's, and the interface energy is the mean of that face's and the opposite one's. The interface energy is against the bulk semiconductor and the strained contact, whose strain energy is the learned potential's, at the chemical potentials given, which are in the middle of any range that is left free, and against the pure element for any added atoms. That with no reservoir has each cell at the potentials that favour it least, of those that the two crystals allow. A relaxation has settled once its forces are under 0.12 eV/Å and the next step promises under 0.03 eV, or once they are under 0.35 eV/Å and two steps have gained under 0.03 eV.", "check_against_measurements": {"summary": "This method failed its comparison with measurements on such contacts. Against published electron barriers of 28 contacts on ZnO and β-Ga₂O₃, it was 0.57 eV off (root mean square), and 0.28 eV too low on average. The difference between two contacts was 0.75 eV off, which is worse than the 0.25 eV of predicting none, as it makes barriers vary with the metal far more than measured ones do. Compounds and interface energies are unchecked. That comparison came before the search was made to favour stoichiometric faces, and a rerun of most of its cases was still worse than predicting none. The calculated gaps of ZnO and β-Ga₂O₃ are only 2.50 and 4.19 eV, against a measured 3.35 (as quoted in Allen's thesis, University of Canterbury, 2008) and 4.88 (as quoted by Mock et al., Physical Review B 96, 245205, 2017), so hole barriers are probably too low. So these values are this method's, and aren't known to be a real contact's.", "properties": {}}, "notes": ["on this polar face the barrier is rough, as the potential's slope in the semiconductor's middle is followed in a straight line to the face", "every interface is clean and at 0 K; the search lets the outer 3 to 4 Å of each crystal mix, which for a reactive metal can take up most or all of the contact, as that may be only 11 Å thick", "the search is short and can miss the lowest arrangement, and the barriers have no image lowering or band bending", "the k-mesh is shifted to leave out the zone's centre, so states at a band's very edge aren't sampled; a negative barrier means that the Fermi level lies in the band, and its size is rough", "VASP supplied the band edges' small steps from the k-mesh to the true extrema, and the spin–orbit shift", "in choosing the cells, any more or less O than a stoichiometric face has was priced at whichever end of the semiconductor's range of chemical potentials favours it least", "the search could add or remove outer atoms, so the element that meets the contact needn't be the one that usually ends this face"], "caution": "Some of these results are doubtful; see the notes after them.", "electron_barrier_eV": -0.75, "hole_barrier_eV": 3.25, "hse06_band_gap_eV": 2.5, "interface_energy_J_per_m2": -4.99, "interface_energy_with_no_reservoir_J_per_m2": -2.86, "values_are": "means over the cells", "cells_without_a_result": 0, "barrier_standard_error_eV": 0.27, "barrier_standard_error_is": "from the 0.27 eV by which such a contact's cells usually scatter", "chemical_potentials_against_the_elements_eV": {"Zn": -1.64, "O": -1.64, "Y": -0.78, "Ga": -0.78}, "cells": [{"contact_face": "(001)", "contact_strains_percent": [1.1, -4.6], "area_angstrom2": 45.4, "formula": "Ga11O45Y16Zn40", "electron_barrier_eV": -0.75, "hole_barrier_eV": 3.25, "interface_energy_J_per_m2": -4.99, "rough_electron_barrier_at_the_opposite_face_eV": -0.31, "depth_of_the_deepest_atom_whose_bonding_differs_from_the_bulks_angstrom": 5.8, "k_mesh": [6, 4, 1], "largest_force_eV_per_angstrom": 0.107, "relaxation_settled": true, "thickest_mixed_layer_angstrom": 4.1, "contact_atoms": 27, "contact_atoms_over_3.6_angstrom_from_the_semiconductors": 10, "structure_from_the_learned_potential": {"lattice_angstrom": [[4.858, 2.805, 0.0], [-6.478, 5.61, 0.0], [-5.096, 1.145, 36.417]], "species": ["Ga", "Ga", "Ga", "Y", "Y", "O", "O", "O", "O", "O", "Y", "Y", "Y", "O", "O", "O", "O", "Zn", "O", "Zn", "Zn", "Zn", "Zn", "Zn", "Zn", "Zn", "Zn", "Zn", "O", "O", "O", "O", "O", "Zn", "Zn", "Zn", "Zn", "Zn", "O", "O", "O", "O", "O", "Zn", "Zn", "Zn", "Zn", "Zn", "O", "O", "O", "O", "O", "Zn", "Zn", "Zn", "Zn", "Zn", "O", "O", "O", "O", "O", "Zn", "Zn", "Zn", "Zn", "Zn", "O", "O", "O", "O", "O", "Zn", "Zn", "Zn", "Zn", "Zn", "O", "O", "O", "O", "O", "Y", "Zn", "Y", "Zn", "O", "O", "O", "Zn", "Zn", "Y", "Y", "Zn", "O", "Y", "O", "Ga", "Ga", "Ga", "Ga", "Y", "Y", "Ga", "Ga", "Y", "Y", "Ga", "Ga", "Y", "Y"], "cartesian_positions_angstrom": [[-1.6, 3.554, -14.902], [-2.57, 7.716, -14.998], [-0.584, 1.113, -13.168], [-3.027, 5.553, -12.575], [0.795, 4.374, -12.618], [-3.451, 3.528, -11.934], [2.919, 3.844, -11.863], [-1.125, 5.295, -11.632], [-4.457, 6.034, -11.03], [0.484, 3.255, -10.828], [-1.626, 3.034, -10.667], [-0.106, 6.86, -10.202], [2.288, 2.435, -10.001], [-2.135, 7.21, -9.361], [-2.936, 4.061, -9.221], [-0.104, 5.338, -7.722], [-1.61, 1.481, -9.095], [-2.418, 5.65, -8.117], [1.474, 2.625, -7.68], [4.397, 3.113, -8.027], [-0.338, 3.395, -7.533], [-2.829, 2.628, -7.827], [-4.696, 6.315, -7.259], [-3.117, 5.563, -5.604], [-1.698, 2.784, -5.603], [-0.015, 5.656, -5.664], [-0.038, -0.013, -5.609], [1.64, 2.855, -5.522], [1.646, 0.953, -4.94], [-3.281, 3.744, -4.894], [-1.586, 6.563, -4.905], [3.242, 3.738, -4.886], [-0.017, 3.759, -4.966], [1.619, 0.935, -2.929], [-3.239, 3.74, -2.929], [-1.619, 6.545, -2.929], [3.239, 3.74, -2.929], [0.0, 3.74, -2.929], [-3.239, 5.61, -2.296], [-1.619, 2.805, -2.296], [0.0, 5.61, -2.296], [0.0, 0.0, -2.296], [1.619, 2.805, -2.296], [-3.239, 5.61, -0.316], [-1.619, 2.805, -0.316], [0.0, 5.61, -0.316], [0.0, 0.0, -0.316], [1.619, 2.805, -0.316], [1.619, 0.935, 0.316], [-3.239, 3.74, 0.316], [-1.619, 6.545, 0.316], [3.239, 3.74, 0.316], [0.0, 3.74, 0.316], [1.619, 0.935, 2.296], [-3.239, 3.74, 2.296], [-1.619, 6.545, 2.296], [3.239, 3.74, 2.296], [0.0, 3.74, 2.296], [-3.239, 5.61, 2.929], [-1.619, 2.805, 2.929], [0.0, 5.61, 2.929], [0.0, 0.0, 2.929], [1.619, 2.805, 2.929], [-3.258, 5.57, 4.867], [-1.614, 2.804, 4.895], [-0.029, 5.592, 4.869], [-0.006, 0.008, 4.885], [1.662, 2.83, 4.892], [1.634, 0.939, 5.522], [-3.271, 3.711, 5.568], [-1.652, 6.529, 5.533], [3.271, 3.761, 5.598], [0.016, 3.741, 5.558], [-1.773, 6.531, 7.446], [-3.422, 3.6, 7.487], [-4.802, 6.582, 7.448], [0.082, 3.723, 7.496], [3.382, 3.827, 7.58], [1.744, 2.836, 8.112], [-1.635, 2.914, 8.204], [-6.372, 5.549, 8.156], [-0.192, 5.604, 8.358], [-3.334, 5.484, 8.357], [-1.749, 4.53, 9.805], [2.003, 2.812, 10.072], [-5.296, 5.061, 10.103], [-0.492, 1.885, 10.65], [-3.484, 4.374, 11.106], [-1.178, 6.159, 11.189], [-0.841, 3.548, 11.659], [3.395, 3.114, 12.114], [1.494, 1.592, 12.188], [0.758, 5.243, 12.103], [-2.581, 5.547, 12.915], [-5.884, 5.623, 13.692], [-3.079, 3.532, 13.75], [-1.008, 2.86, 13.92], [-0.601, 5.03, 13.853], [2.114, 2.975, 14.237], [-2.27, 7.484, 15.524], [3.161, 4.001, 16.438], [-2.446, 5.228, 16.529], [1.374, 1.282, 16.5], [0.529, 5.822, 15.582], [1.551, 3.638, 18.42], [-4.099, 4.975, 18.496], [-1.409, 3.337, 18.4], [-2.186, 7.472, 18.507], [3.071, 3.81, 20.566], [-2.638, 5.265, 20.634], [1.258, 1.473, 20.45], [0.523, 5.628, 20.745]]}, "structure_relaxed_in_r2scan": {"lattice_angstrom": [[4.858, 2.805, 0.0], [-6.478, 5.61, 0.0], [-5.094, 1.132, 36.405]], "species": ["Ga", "Ga", "Ga", "Y", "Y", "O", "O", "O", "O", "O", "Y", "Y", "Y", "O", "O", "O", "O", "Zn", "O", "Zn", "Zn", "Zn", "Zn", "Zn", "Zn", "Zn", "Zn", "Zn", "O", "O", "O", "O", "O", "Zn", "Zn", "Zn", "Zn", "Zn", "O", "O", "O", "O", "O", "Zn", "Zn", "Zn", "Zn", "Zn", "O", "O", "O", "O", "O", "Zn", "Zn", "Zn", "Zn", "Zn", "O", "O", "O", "O", "O", "Zn", "Zn", "Zn", "Zn", "Zn", "O", "O", "O", "O", "O", "Zn", "Zn", "Zn", "Zn", "Zn", "O", "O", "O", "O", "O", "Y", "Zn", "Y", "Zn", "O", "O", "O", "Zn", "Zn", "Y", "Y", "Zn", "O", "Y", "O", "Ga", "Ga", "Ga", "Ga", "Y", "Y", "Ga", "Ga", "Y", "Y", "Ga", "Ga", "Y", "Y"], "cartesian_positions_angstrom": [[-1.605, 3.588, -14.897], [-2.633, 7.722, -14.986], [-0.628, 1.127, -13.193], [-3.078, 5.508, -12.592], [0.762, 4.362, -12.638], [-3.508, 3.5, -11.906], [2.888, 3.817, -11.86], [-1.181, 5.28, -11.648], [-4.475, 6.004, -10.978], [0.474, 3.362, -10.734], [-1.631, 3.019, -10.719], [-0.116, 6.802, -10.197], [2.267, 2.44, -10.05], [-2.154, 7.173, -9.334], [-2.906, 4.04, -9.241], [0.093, 5.299, -7.683], [-1.586, 1.471, -9.109], [-2.62, 5.637, -8.171], [1.51, 2.619, -7.655], [4.339, 3.063, -8.023], [-0.3, 3.396, -7.552], [-2.751, 2.598, -7.849], [-4.781, 6.323, -7.22], [-3.115, 5.573, -5.605], [-1.657, 2.816, -5.605], [0.006, 5.66, -5.689], [-0.038, -0.011, -5.581], [1.649, 2.871, -5.521], [1.658, 0.953, -4.944], [-3.262, 3.753, -4.898], [-1.572, 6.558, -4.913], [3.254, 3.755, -4.891], [0.008, 3.77, -4.938], [1.619, 0.935, -2.929], [-3.239, 3.74, -2.929], [-1.619, 6.545, -2.929], [3.239, 3.74, -2.929], [0.0, 3.74, -2.929], [-3.239, 5.61, -2.296], [-1.619, 2.805, -2.296], [0.0, 5.61, -2.296], [0.0, 0.0, -2.296], [1.619, 2.805, -2.296], [-3.239, 5.61, -0.316], [-1.619, 2.805, -0.316], [0.0, 5.61, -0.316], [0.0, 0.0, -0.316], [1.619, 2.805, -0.316], [1.619, 0.935, 0.316], [-3.239, 3.74, 0.316], [-1.619, 6.545, 0.316], [3.239, 3.74, 0.316], [0.0, 3.74, 0.316], [1.619, 0.935, 2.296], [-3.239, 3.74, 2.296], [-1.619, 6.545, 2.296], [3.239, 3.74, 2.296], [0.0, 3.74, 2.296], [-3.239, 5.61, 2.929], [-1.619, 2.805, 2.929], [0.0, 5.61, 2.929], [0.0, 0.0, 2.929], [1.619, 2.805, 2.929], [-3.255, 5.571, 4.876], [-1.612, 2.804, 4.908], [-0.027, 5.593, 4.879], [-0.0, 0.007, 4.895], [1.665, 2.826, 4.903], [1.636, 0.936, 5.528], [-3.269, 3.712, 5.569], [-1.651, 6.529, 5.534], [3.275, 3.758, 5.596], [0.02, 3.739, 5.556], [-1.762, 6.525, 7.454], [-3.416, 3.598, 7.493], [-4.795, 6.574, 7.461], [0.092, 3.724, 7.5], [3.384, 3.821, 7.586], [1.75, 2.825, 8.108], [-1.621, 2.909, 8.187], [-6.369, 5.552, 8.163], [-0.193, 5.601, 8.351], [-3.32, 5.473, 8.358], [-1.746, 4.496, 9.81], [1.932, 2.992, 10.081], [-5.308, 5.062, 10.124], [-0.482, 1.921, 10.714], [-3.493, 4.352, 11.091], [-1.174, 6.141, 11.172], [-0.897, 3.575, 11.738], [3.407, 3.054, 12.097], [1.505, 1.567, 12.146], [0.734, 5.251, 12.113], [-2.588, 5.525, 12.882], [-5.887, 5.635, 13.688], [-3.085, 3.524, 13.762], [-1.006, 2.892, 13.946], [-0.609, 5.054, 13.885], [2.136, 2.976, 14.252], [-2.271, 7.476, 15.52], [3.176, 3.984, 16.461], [-2.445, 5.247, 16.553], [1.368, 1.257, 16.503], [0.541, 5.806, 15.601], [1.535, 3.652, 18.401], [-4.062, 4.999, 18.517], [-1.4, 3.319, 18.392], [-2.18, 7.485, 18.509], [3.051, 3.784, 20.57], [-2.689, 5.267, 20.735], [1.221, 1.485, 20.407], [0.524, 5.603, 20.745]]}}], "notes_on_the_results": {"notes": ["in cell 1 one or more of the contact's atoms have at least four O neighbours, as in their oxide, which the mixed layer's thickness can miss; the barrier is that of this reacted interface", "in cell 1 the two interfaces together hold much more O than the semiconductor's formula gives, as the search could add and remove atoms; a real contact with less O to draw on could have another barrier", "at electron barriers under 0.37 eV the Fermi level is inside r²SCAN's own conduction band, whose electrons may hold the barrier up", "in its cell the two crystals have mixed, so the interface isn't abrupt: the barrier there is that of the mixed layer found, and not of the contact's own crystal and face, and the interface energy includes the heat of that reaction, as far as this thin cell and short search let it go", "the search could add or remove atoms at the chemical potentials given, as if from a reservoir, and the interface energy includes what that gained; had the two crystals been their only source, with pure elements left over, the same cells would give −2.86 J/m², or less if those elements reacted in turn"]}, "run_times": ["structure search with the learned potential PET-MAD, 4 runs (112 to 183 atoms): 513 to 688 s each on 16 vCPUs (AMD EPYC, Intel Xeon).", "r²SCAN relaxation in our DFT code (112 atoms): 89 s on 16 vCPUs (AMD EPYC).", "r²SCAN single point in our DFT code (112 atoms): 292 s on 16 vCPUs (AMD EPYC)."]}